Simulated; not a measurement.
{"formula": "VCl2·2H2O", "space_group": "C2/m", "property": "band gap", "method": {"name": "HSE06, without phonons or spin–orbit coupling", "program": "dft", "known_error": "In our tests on seven magnetic oxides of Ti or V, HSE06's gap was 0.9 to 2.2 eV wider than the measured one."}, "notes": ["Whether the gap is direct is judged in the zone of the magnetic cell, which is twice as large as the crystal's primitive cell and folds its bands.", "Excitations within a partly filled d shell can absorb light far below this gap.", "The remaining notes are on the crystal's structure and ground state.", "r²SCAN+U+rVV10 can choose the wrong magnetic order, or give one to a crystal that really has none."], "values": {"band_gap_eV": 4.18, "gap_type": "indirect", "least_direct_gap_eV": 4.22, "sizes_of_the_largest_moments_within_atomic_spheres_μB": {"V": 2.24}}, "structure": {"cell": {"a": 7.157, "b": 8.723, "c": 3.541, "beta": 97.14}, "sites": [["V", "2a", 0, 0, 0], ["O", "4g", 0, 0.2421, 0], ["H", "8j", 0.0846, 0.3084, 0.1627], ["Cl", "4i", 0.2471, 0, 0.5562]], "relaxed_in": "r²SCAN+U+rVV10 (U = 1 eV on V)", "starting_structure": "a calculated one from the Alexandria database"}, "ground_state": {"method": "r²SCAN+U+rVV10", "program": "dft", "energy_above_hull_meV_per_atom": 0, "band_gap_eV": 3.02, "magnetic_order": "antiferromagnetic"}, "run_times": {"this_property": ["HSE06 single point with band energies (18 atoms, 30 k-points, bands at 6 k-points, spin-polarised): 18 s on 16 vCPUs (Intel Xeon)."]}}